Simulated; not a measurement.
{"molecule": "Rh(cod)", "what": "The cross section and rate for the ionisation of (1,5-cyclooctadiene)rhodium by electrons, with its polarisability, in the gas", "formula": "C8H12Rh", "ligands": {"cod": "1,5-cyclooctadiene"}, "about": "Each species is calculated as one molecule in vacuum, in its lowest form found. Molecules are chosen to fill series, and some have never been made.", "series": ["The ions of M(cod), in the gas", "The ions of RhL (L neutral), in the gas"], "method": {"structure": "The lowest form found of the neutral, a doublet, from starts that the learned potential OrbMol-v2 proposed. It was relaxed in ωB97X-D3(BJ), in PySCF.", "cross_section": "The binary-encounter-Bethe (BEB) model of Kim and Rudd (Phys. Rev. A 50, 3954), a formula with no fitted constant, on the binding and kinetic energies of Hartree–Fock orbitals from PySCF 2.15.1. Those are in def2-TZVP. The level with the largest share (88%) of the orbital that ωB97X-D3(BJ)'s ion lacks is moved to ωB97M-V's vertical ionisation energy, as is any that lies above that, and the others keep Hartree–Fock's energies, which are often too deep. The rates depend strongly on those levels, so they're rougher than the peak. It's the total over all the ions that a collision gives, but leaves out excitation followed by autoionisation. Orbitals of like energies are listed together. Atoms beyond Ne have that basis uncontracted, and SBKJC core potentials, after Huo and Kim (Chem. Phys. Lett. 319, 576). Ionisation from those cores is left out.", "on_G₀W₀'s_levels": "The same sum, on ωB97X-D3(BJ)'s orbitals in that basis, with their binding energies from PySCF's G₀W₀ (density-fitted, by analytic continuation), and with no level moved. Each estimates a band of the photoelectron spectrum, without spin–orbit coupling, though beyond about 20 eV a real band often breaks up into satellites. Levels that DFT puts deeper than 40 eV only keep DFT's energies, and are marked so. A level's make-up is Löwdin's, in the free atoms' orbitals. Each spin has levels of its own, which only roughly stand for the ion's multiplets.", "dipole_and_polarisability": "ωB97M-V without its VV10 term, in PySCF, with all electrons in x2c-TZVPPall and diffuse functions. The polarisability is the electronic part alone, from the dipole in small static fields."}, "checks_against_measurements": ["On 1 measured peak cross section of a transition metal's compound, BEB on Hartree–Fock's levels is off by 0.30 Å² (2.0%), but that is too few to judge. BEB on G₀W₀'s levels is off by 9.7%.", "The rates, and the cross sections away from the peak, aren't checked.", "On 23 measured first photoelectron bands of transition metals' compounds (mostly closed shells), G₀W₀ is off by a mean of 0.25 eV (2.6%) and at most 0.7 eV, which passes the limit of 5% that was set beforehand. Their deeper levels aren't checked.", "On 16 measured polarisabilities (of hydrides, halides, three metallocenes and OsO4), ωB97M-V is off by a mean of 0.31 Å³ (3.6%), which passes the limit of 6% that was set beforehand, as do its trends. It had no case like this one, so this counts as unchecked."], "vertical_ionisation_energy_eV": {"ωB97M-V": 6.0, "PBE0-D3(BJ)": 6.01, "r²SCAN-D4": 6.0, "B2GP-PLYP-D3(BJ)": 6.09}, "Hartree–Fock_orbitals_[binding_eV,kinetic_eV,electrons]": [[6.9, 45.0, 1, "moved to the ionisation energy"], [8.0, 56.8, 1], [8.4, 58.3, 1], [8.6, 67.3, 1], [9.1, 50.8, 1], [9.6, 71.3, 1], [10.0, 35.5, 1], [10.0, 67.5, 2], [10.2, 68.6, 1], [10.3, 36.4, 1], [10.4, 56.8, 1], [11.2, 47.9, 1], [12.2, 34.9, 4], [12.9, 34.5, 1], [13.2, 30.6, 2], [13.5, 41.2, 1], [13.8, 32.9, 4], [15.1, 35.2, 2], [15.4, 28.1, 2], [15.7, 27.2, 2], [16.7, 27.4, 4], [17.9, 27.8, 2], [18.8, 29.2, 2], [20.1, 35.1, 2], [21.8, 36.6, 2], [24.3, 37.1, 2], [25.2, 38.1, 2], [28.1, 38.0, 4], [30.0, 35.3, 2], [60.8, 64.5, 3], [63.6, 64.6, 3], [98.4, 43.1, 1], [100.6, 42.9, 1], [305.3, 435.9, 16]], "BEB_cross_section_Å²": {"8 eV": 0.348, "10 eV": 1.07, "12 eV": 2.47, "15 eV": 5.31, "20 eV": 10.7, "30 eV": 18.5, "50 eV": 25.0, "70 eV": 26.3, "100 eV": 25.6, "200 eV": 20.4, "500 eV": 12.0, "1000 eV": 7.32}, "its_peak": {"eV": 74, "Å²": 26.3}, "BEB_rate_coefficient_for_Maxwellian_electrons_m³_per_s": {"kT = 2 eV": {"value": 1.6e-15, "with_the_methods'_highest_and_lowest_ionisation_energies": [1.5e-15, 1.6e-15]}, "kT = 3 eV": {"value": 8.6e-15, "with_the_methods'_highest_and_lowest_ionisation_energies": [8.5e-15, 8.6e-15]}, "kT = 5 eV": {"value": 4.3e-14, "with_the_methods'_highest_and_lowest_ionisation_energies": [4.3e-14, 4.3e-14]}, "kT = 10 eV": {"value": 2e-13, "with_the_methods'_highest_and_lowest_ionisation_energies": [2e-13, 2e-13]}}, "on_G₀W₀'s_levels": {"G₀W₀_levels_[binding_eV,kinetic_eV,electrons,make-up]": [[6.0, 53.8, 1, "47% Rh 4d, 46% C 2p"], [6.8, 67.9, 1, "89% Rh 4d"], [7.3, 68.4, 1, "87% Rh 4d"], [7.4, 70.0, 1, "91% Rh 4d"], [7.7, 62.2, 2, "76% Rh 4d"], [7.8, 71.0, 1, "91% Rh 4d"], [8.1, 63.5, 2, "78% Rh 4d"], [9.6, 36.6, 3, "76% C 2p"], [10.0, 43.8, 1, "55% C 2p, 23% H 1s"], [11.3, 35.6, 4, "70% C 2p, 27% H 1s"], [12.0, 37.8, 2, "67% C 2p, 20% H 1s"], [12.3, 31.4, 2, "58% C 2p, 39% H 1s"], [12.7, 33.0, 4, "70% C 2p, 23% H 1s"], [13.7, 35.4, 2, "89% C 2p"], [14.2, 28.7, 2, "70% C 2p, 24% H 1s"], [14.5, 27.8, 2, "67% C 2p, 28% H 1s"], [15.2, 28.0, 4, "68% C 2p, 24% H 1s"], [16.2, 29.7, 2, "53% C 2p, 29% H 1s"], [17.0, 27.4, 2, "55% C 2p, 28% H 1s"], [17.9, 35.9, 2, "46% C 2p, 28% C 2s"], [19.2, 37.4, 2, "41% C 2p, 32% C 2s"], [21.2, 38.0, 2, "45% C 2s, 32% C 2p"], [21.8, 38.9, 2, "46% C 2s, 34% C 2p"], [24.0, 38.9, 4, "63% C 2s"], [25.5, 35.8, 2, "68% C 2s"], [54.4, 65.0, 4, "99% Rh 4p", "DFT's"], [55.4, 64.9, 2, "99% Rh 4p", "DFT's"], [88.0, 43.7, 2, "97% Rh 4s", "DFT's"], [279.4, 435.5, 16, "99% C 1s", "DFT's"]], "BEB_cross_section_Å²": {"8 eV": 0.586, "10 eV": 2.18, "12 eV": 4.2, "15 eV": 8.1, "20 eV": 14.7, "30 eV": 23.7, "50 eV": 30.4, "70 eV": 31.5, "100 eV": 30.3, "200 eV": 23.8, "500 eV": 13.9, "1000 eV": 8.4}, "its_peak": {"eV": 69, "Å²": 31.5}, "BEB_rate_coefficient_for_Maxwellian_electrons_m³_per_s": {"kT = 2 eV": 2.6e-15, "kT = 3 eV": 1.3e-14, "kT = 5 eV": 6.2e-14, "kT = 10 eV": 2.6e-13}, "agreement": "Its first level, at 5.99 eV, is within 1% of ωB97M-V's vertical ionisation energy. Its peak is 20% above that on Hartree–Fock's levels, and its rate at kT = 3 eV is 56% above theirs."}, "in_ωB97M-V": {"dipole_moment_D": 0.54, "mean_polarisability_Å³": 18.3}, "atoms_in_ωB97X-D3(BJ)_Å": "Rh 0.000 0.000 0.000; C 2.766 0.583 0.836; C 1.919 1.168 1.992; C 0.441 0.801 1.916; C -0.524 1.603 1.275; C -0.228 2.891 0.526; C 0.982 2.804 -0.434; C 1.182 1.421 -1.045; C 2.013 0.436 -0.475; H 3.115 -0.421 1.124; H 3.678 1.194 0.698; H 2.334 0.813 2.948; H 2.017 2.265 2.018; H 0.079 0.109 2.689; H -1.567 1.491 1.604; H -0.082 3.730 1.232; H -1.129 3.140 -0.058; H 1.904 3.104 0.088; H 0.847 3.541 -1.241; H 0.980 1.339 -2.121; H 2.411 -0.335 -1.150", "run_times": ["ωB97X-D3(BJ) relaxations of a neutral species, with its vibrations, and its single points in four functionals and with spin–orbit coupling, and its ions at that structure, its Hartree–Fock orbitals and its dipole in small fields, in PySCF (21 atoms): 2,645 s on 8 vCPUs (AMD EPYC).", "ωB97X-D3(BJ) single points of a neutral and its cation, with the neutral's Hartree–Fock orbitals and G0W0 levels, in PySCF (21 atoms): 223 s on 8 vCPUs (AMD EPYC)."]}